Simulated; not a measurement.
{"material": "amorphous C₇₅Si₂₅ at 2.468 g/cm³", "family": "covalent amorphous films", "design": {"base": "C", "second": "Si", "second_percent": 25, "third": null, "third_percent": 0, "fourth": null, "fourth_percent": 0, "packing": 86}, "nominal_atomic_percent": {"C": 75.0, "Si": 25.0}, "method": "One cell of this glass, which learned potentials quenched from the melt and DFT then relaxed. One cell's values scatter about the glass's. Springs hindered gas molecules from forming while it was hot, and where there is Si they also hinder any O from bonding to C or H. The density is an input. So fast a quench leaves far more dangling bonds than a real film has, and the composition may really crystallise or unmix. VASP then calculated the cells in r²SCAN+rVV10 at one k-point, without spin. A cell counts as relaxed if no force is over 0.15 eV/Å. A learned potential proposes how the ions follow a strain or a field, and directions in which it slides are pinned. That can leave one cell's modulus a fifth too high. The moduli are Voigt's averages, an upper bound. Neighbours are counted within 0.4 Å of the sum of their covalent radii but not across four-membered rings, and their means are over the atoms other than hydrogen. The mean bond length averages each kind of bond's median, and leaves out bonds to hydrogen. The formation energy is from the elements' crystals and molecules, whose runs had their own cutoff and k-meshes, with no correction. The electrons' responses are plain r²SCAN's. The spectrum is of independent electrons on a finer mesh, with the empty bands raised by HSE06's shift. The index is at 633 nm, from ε∞ in a finite field, with that spectrum's dispersion. A defect's absorption can pull a cell's index below √ε∞.", "check_against_measurements": {"summary": "Against measurements on deposited films, at their measured densities, this method's mean error, and its root-mean-square error in a change, were: Young's modulus 15% high and 31% (9 cases, and 4 with no value); index 31% high and 76% (10 cases, and 7 with no value); dielectric constant κ 4% low and 23% (13 cases, and 1 with no value). Over amorphous materials of all sorts, they were 1% high and 2% for 50 bond lengths, and 1% high and 13% for 53 coordination numbers. The index did no better than predicting no change. No formation energy or thermal conductivity was compared.", "properties": {"Young's modulus": {"bar": "missed, with an error in a change of 31%, against a bar of 22% and 143% for predicting no change", "least_change_taken_as_resolved": "37%"}, "dielectric constant κ": {"bar": "missed, with an error in a change of 23%, against a bar of 15% and 40% for predicting no change", "least_change_taken_as_resolved": "27%"}, "mean bond length": {"bar": "missed, with an error in a change of 2.7% among films, against a bar of 2% and 22% for predicting no change", "least_change_taken_as_resolved": "4%"}, "mean coordination number": {"bar": "missed, with an error in a change of 13% (15% among films), against a bar of 10% and 69% for predicting no change", "least_change_taken_as_resolved": "17%"}}, "failed": {"refractive index": "an error in a change of 76%, against a bar of 3.5% and 18% for predicting no change"}}, "atoms_in_the_cell": {"C": 75, "Si": 25}, "density_g_per_cm3": 2.468, "youngs_modulus_gpa": 199.866, "mean_coordination": 3.32, "mean_bond_length_angstrom": 1.694, "formation_energy_ev_per_atom": 0.521, "pressure_gpa": 2.644, "bulk_modulus_gpa": 145.201, "shear_modulus_gpa": 78.651, "hse06_gap_between_levels_at_gamma_ev": 0.338, "failures": ["It gave no response to a field. Its ε∞ was very uneven or far too large, as a level in the gap can make it, and is left out."], "structure_from_the_learned_potential": {"cubic_cell_side_angstrom": 10.255, "positions_angstrom": {"C": [[5.754, 0.353, 9.911], [5.677, 5.407, 9.093], [3.683, 1.541, 6.699], [5.772, 3.534, 4.617], [8.275, 9.709, 5.364], [1.569, 6.944, 1.42], [6.581, 6.76, 7.213], [4.547, 5.424, 6.967], [10.172, 0.989, 8.673], [8.068, 0.371, 4.228], [1.184, 6.906, 8.729], [6.844, 0.716, 3.803], [2.333, 4.402, 5.097], [4.909, 4.693, 8.102], [8.476, 5.744, 0.187], [8.06, 3.234, 5.7], [9.769, 9.226, 9.927], [9.178, 10.113, 6.413], [1.452, 1.908, 2.273], [1.944, 9.96, 6.599], [8.907, 3.732, 4.637], [3.835, 8.554, 1.625], [7.746, 2.389, 8.031], [1.591, 7.808, 7.669], [1.516, 8.262, 0.931], [6.626, 3.235, 5.659], [0.376, 6.108, 1.39], [2.923, 5.959, 3.217], [7.055, 0.754, 0.202], [9.157, 0.826, 3.366], [7.296, 8.641, 5.636], [4.587, 0.79, 0.206], [7.915, 5.186, 1.333], [2.817, 6.511, 1.938], [0.088, 3.985, 4.622], [8.687, 7.984, 7.535], [1.179, 3.469, 5.33], [8.972, 7.067, 8.566], [9.477, 1.89, 1.067], [4.081, 7.09, 1.329], [7.975, 6.282, 9.168], [8.766, 1.52, 2.215], [4.603, 9.184, 2.557], [5.37, 6.459, 6.551], [1.92, 5.269, 3.951], [3.066, 7.934, 5.698], [0.145, 0.237, 3.629], [4.948, 1.051, 6.376], [8.81, 4.868, 2.41], [2.325, 1.177, 6.113], [1.366, 9.231, 7.72], [9.334, 9.243, 7.471], [10.137, 5.334, 2.488], [0.172, 8.792, 0.763], [3.583, 2.696, 7.561], [8.568, 2.698, 6.939], [10.192, 6.782, 9.25], [2.419, 7.196, 6.695], [4.228, 0.188, 3.309], [8.262, 4.138, 3.474], [0.055, 9.7, 8.545], [7.517, 7.78, 6.74], [4.291, 5.869, 3.784], [6.074, 8.586, 4.785], [0.592, 2.091, 1.118], [4.727, 3.286, 8.032], [1.311, 0.879, 3.228], [1.257, 2.308, 6.269], [6.792, 6.13, 8.486], [6.469, 4.907, 1.641], [7.731, 8.654, 1.824], [9.853, 6.104, 0.224], [2.654, 9.088, 0.963], [0.592, 4.959, 3.649], [2.598, 9.241, 5.554]], "Si": [[9.961, 1.55, 6.919], [4.581, 1.497, 1.928], [10.249, 8.773, 4.521], [2.892, 0.289, 10.195], [4.719, 7.282, 5.074], [3.183, 4.005, 0.341], [6.093, 2.351, 7.223], [4.064, 4.062, 4.312], [2.549, 5.757, 9.174], [6.61, 3.638, 3.017], [5.445, 4.303, 0.261], [8.511, 1.614, 9.578], [5.464, 6.341, 2.391], [2.965, 3.037, 2.371], [5.913, 8.962, 9.01], [6.942, 1.452, 2.068], [9.391, 8.433, 2.289], [5.422, 0.165, 4.775], [1.275, 1.877, 9.651], [2.693, 0.343, 4.309], [1.897, 3.319, 7.907], [4.478, 6.991, 9.688], [2.743, 5.354, 6.704], [7.84, 9.249, 0.118], [6.292, 8.41, 2.9]]}}, "structure_relaxed_by_dft": {"cubic_cell_side_angstrom": 10.255, "positions_angstrom": {"C": [[5.798, 0.433, 9.965], [5.939, 5.083, 8.9], [3.672, 1.524, 6.733], [5.714, 3.493, 4.68], [8.301, 9.671, 5.331], [1.541, 6.957, 1.465], [6.611, 6.695, 7.162], [4.585, 5.329, 6.946], [10.183, 0.949, 8.654], [8.099, 0.364, 4.208], [1.191, 6.961, 8.734], [6.876, 0.798, 3.85], [2.316, 4.371, 5.088], [5.035, 4.532, 8.009], [8.467, 5.738, 0.189], [8.028, 3.233, 5.738], [9.758, 9.204, 9.92], [9.158, 10.085, 6.405], [1.488, 1.902, 2.277], [1.94, 9.951, 6.574], [8.871, 3.77, 4.68], [3.805, 8.565, 1.751], [7.746, 2.327, 8.056], [1.553, 7.809, 7.611], [1.476, 8.263, 1.027], [6.586, 3.239, 5.724], [0.334, 6.135, 1.428], [2.905, 5.926, 3.212], [7.101, 0.808, 0.274], [9.179, 0.784, 3.326], [7.306, 8.612, 5.61], [4.612, 0.786, 0.264], [7.888, 5.175, 1.333], [2.835, 6.341, 1.796], [0.045, 4.026, 4.649], [8.709, 7.937, 7.5], [1.176, 3.46, 5.318], [8.983, 7.042, 8.572], [9.547, 1.894, 1.061], [4.094, 7.15, 1.354], [7.977, 6.292, 9.182], [8.823, 1.576, 2.23], [4.593, 9.217, 2.634], [5.404, 6.37, 6.51], [1.914, 5.265, 3.95], [3.081, 7.906, 5.683], [0.166, 0.128, 3.515], [4.959, 1.022, 6.419], [8.768, 4.888, 2.434], [2.332, 1.171, 6.085], [1.353, 9.225, 7.688], [9.329, 9.208, 7.454], [10.097, 5.351, 2.51], [0.14, 8.791, 0.782], [3.533, 2.585, 7.674], [8.55, 2.671, 6.955], [10.207, 6.781, 9.262], [2.387, 7.162, 6.651], [4.273, 0.264, 3.332], [8.211, 4.202, 3.528], [0.045, 9.669, 8.534], [7.542, 7.725, 6.705], [4.278, 5.846, 3.76], [6.069, 8.597, 4.8], [0.662, 2.023, 1.073], [4.691, 3.157, 8.237], [1.325, 0.842, 3.185], [1.241, 2.293, 6.225], [6.807, 6.08, 8.451], [6.44, 4.879, 1.608], [7.671, 8.58, 1.794], [9.849, 6.114, 0.242], [2.657, 9.068, 0.972], [0.556, 4.968, 3.666], [2.629, 9.22, 5.549]], "Si": [[9.951, 1.515, 6.894], [4.589, 1.529, 1.938], [10.254, 8.686, 4.422], [2.981, 0.174, 10.075], [4.725, 7.243, 5.061], [3.142, 4.689, 0.692], [6.057, 2.312, 7.319], [4.02, 4.046, 4.342], [2.736, 6.058, 9.079], [6.565, 3.673, 3.055], [5.409, 4.235, 0.165], [8.543, 1.601, 9.591], [5.462, 6.314, 2.361], [2.969, 3.057, 2.313], [5.919, 9.226, 8.783], [6.981, 1.513, 2.099], [9.334, 8.382, 2.251], [5.461, 0.189, 4.814], [1.324, 1.774, 9.586], [2.713, 0.352, 4.325], [1.852, 3.296, 7.875], [4.184, 7.756, 9.779], [2.727, 5.311, 6.799], [7.799, 9.253, 0.093], [6.272, 8.374, 2.912]]}}, "run_times": ["melt and quenches on learned NEPs in LAMMPS, and an anneal on PET-MAD-S 1.6, 6 runs (100 atoms): 3,554 to 4,284 s each on 4 vCPUs (AMD EPYC, Intel Xeon).", "r²SCAN+rVV10 relaxation in VASP, 5 runs (100 atoms): 269 to 1,449 s each on 16 vCPUs (AMD EPYC).", "r²SCAN response to a field in VASP (100 atoms): 2,216 s on 16 vCPUs (AMD EPYC).", "a step, with no result: 4,236 s on 16 vCPUs (Intel Xeon).", "r²SCAN+rVV10 force constants in VASP (100 atoms): 1,086 s on 16 vCPUs (AMD EPYC).", "r²SCAN+rVV10 elastic constants in VASP, 5 runs (100 atoms): 556 to 1,138 s each on 16 vCPUs (AMD EPYC).", "HSE06 levels in VASP, 3 runs (100 atoms): 68 to 104 s each on 16 vCPUs (AMD EPYC, Intel Xeon).", "r²SCAN optical spectrum in VASP, 3 runs (100 atoms): 311 to 555 s each on 16 vCPUs (AMD EPYC).", "r²SCAN response to a field in VASP, with no result, 2 runs: 37 to 64 s each on 16 vCPUs (AMD EPYC, Intel Xeon)."]}